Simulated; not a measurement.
{"material": "amorphous Be₀.₅Hf₀.₅O₀.₉₁N₀.₃₉ on GaN", "family": "amorphous insulators on GaN and silicon carbide", "design": {"channel": "GaN", "host": "Be", "guest": "Hf", "share": 0.5, "nitrogen": 0.3}, "what": "one periodic stack of amorphous Be₀.₅Hf₀.₅O₀.₉₁N₀.₃₉ and GaN(0001), with two interfaces", "formula": "Be28Ga120Hf28H18N144O57", "method": "Quenched from the melt with the learned potential PET-MAD, and partly relaxed in r²SCAN with the channel's inner planes held. The barriers use this stack's line-up, HSE06 edges for the channel, and dielectric-dependent PBE0 edges for the vibrating glass. The channel is two mirrored halves, whose backs are capped with hydrogen and face each other across a gap.", "check_against_measurements": {"summary": "Barriers for holes were compared with 18 photoemission values from three groups, mostly of simple oxides on GaN. A change of insulator within one group's values was 0.63 eV off, against 1.03 eV for predicting no change, but among the metal oxides alone it was hardly better than predicting no change. Barriers for electrons failed the same check (1.6 eV off, no better than no change), and oxynitrides, the interface's own dipole and the other properties are unchecked.", "properties": {"barrier for holes": {"bar": "missed, with an error in a change of 0.63 eV, where 0.5 was allowed and predicting no change gives 1.03", "least_change_taken_as_resolved": "0.65 eV"}}, "failed": {"barrier for electrons": "an error in a change of 1.63 eV, against a bar of 0.50 and 1.60 for predicting no change"}}, "known_limit": "Against 12 measured cases on GaN and SiC, ten of this method's conduction edges were within about 0.8 eV, as often high as low. MgO's was about 3 eV too low, and that of an oxide of Al and Ti 1.5 eV too high. So a change in the barrier for electrons between insulators was no better than predicting none.", "caveats": ["By our own rule, a cell is partly crystallised if its cations' strongest Bragg peak is over half a perfect crystal's. Glassy ones have 0.15 to 0.4 of it, and some lie between.", "The hybrid's gaps of these glasses can miss those of real films by about 2 eV either way. Silica's is 9.9 eV against a measured 8.9 (Afanas'ev and Stesmans, 2000), and MgO's barriers on GaN are 2.3 eV for holes and 0.1 for electrons, against a measured 1.2 and 2.8 (Supardan and colleagues, 2019)."], "against_photoemission": "This very pair wasn't compared. In the check's HfO₂ on GaN, the barrier for holes is 0.31 eV above the median of 2 series of measurements (whose values span 1.3 eV). Nitrogen moves the valence edge, and this design may miss by another amount.", "quench_ps": 13.8, "partly_crystallised": false, "strongest_bragg_peak_of_the_cations": 0.278, "barriers_ev": {"electrons": 1.788, "holes": -0.155}, "r2scan_gap_at_one_k_point_ev": 1.289, "largest_force_left_ev_angstrom": 0.113, "structure_from_learned_potential": {"lattice_angstrom": [[9.567, 5.524, 0.0], [-9.567, 5.524, 0.0], [0.0, 0.0, 45.623]], "sites_fractional": [["Ga", 0.9947, 0.5012, 0.6149], ["Ga", 0.1641, 0.8289, 0.6145], ["Ga", 0.0012, 0.9999, 0.6191], ["Ga", 0.1672, 0.3343, 0.6077], ["Ga", 0.3348, 0.6682, 0.6145], ["Ga", 0.3301, 0.1592, 0.6135], ["Ga", 0.5038, 0.5028, 0.6144], ["Ga", 0.6688, 0.8329, 0.6143], ["Ga", 0.4991, 0.9934, 0.6162], ["Ga", 0.6644, 0.3305, 0.616], ["Ga", 0.8337, 0.667, 0.6162], ["Ga", 0.8332, 0.1675, 0.6164], ["N", 0.1641, 0.6645, 0.6003], ["N", 0.3316, 0.9947, 0.6004], ["N", 0.165, 0.1647, 0.6015], ["N", 0.3359, 0.4997, 0.6004], ["N", 0.5035, 0.8327, 0.6001], ["N", 0.4955, 0.3301, 0.6015], ["N", 0.6695, 0.667, 0.6007], ["N", 0.8369, 0.0017, 0.602], ["N", 0.6653, 0.1643, 0.6013], ["N", 0.8278, 0.4998, 0.6002], ["N", 0.9991, 0.834, 0.6021], ["N", 0.9998, 0.3343, 0.6006], ["Ga", 0.1661, 0.6665, 0.5579], ["Ga", 0.3336, 0.9985, 0.5578], ["Ga", 0.1659, 0.1642, 0.5575], ["Ga", 0.3354, 0.5018, 0.5571], ["Ga", 0.501, 0.8341, 0.5579], ["Ga", 0.5001, 0.3331, 0.5583], ["Ga", 0.6679, 0.6673, 0.5579], ["Ga", 0.8342, 0.0005, 0.5589], ["Ga", 0.6662, 0.1662, 0.5586], ["Ga", 0.8323, 0.5002, 0.558], ["Ga", 0.9995, 0.8332, 0.5587], ["Ga", 0.9978, 0.3333, 0.5573], ["N", 0.0, 0.5, 0.544], ["N", 0.1667, 0.8333, 0.544], ["N", 0.0, 0.0, 0.544], ["N", 0.1667, 0.3333, 0.544], ["N", 0.3333, 0.6667, 0.544], ["N", 0.3333, 0.1667, 0.544], ["N", 0.5, 0.5, 0.544], ["N", 0.6667, 0.8333, 0.544], ["N", 0.5, 0.0, 0.544], ["N", 0.6667, 0.3333, 0.544], ["N", 0.8333, 0.6667, 0.544], ["N", 0.8333, 0.1667, 0.544], ["Ga", 0.0, 0.5, 0.5011], ["Ga", 0.1667, 0.8333, 0.5011], ["Ga", 0.0, 0.0, 0.5011], ["Ga", 0.1667, 0.3333, 0.5011], ["Ga", 0.3333, 0.6667, 0.5011], ["Ga", 0.3333, 0.1667, 0.5011], ["Ga", 0.5, 0.5, 0.5011], ["Ga", 0.6667, 0.8333, 0.5011], ["Ga", 0.5, 0.0, 0.5011], ["Ga", 0.6667, 0.3333, 0.5011], ["Ga", 0.8333, 0.6667, 0.5011], ["Ga", 0.8333, 0.1667, 0.5011], ["N", 0.1667, 0.6667, 0.4871], ["N", 0.3333, 1.0, 0.4871], ["N", 0.1667, 0.1667, 0.4871], ["N", 0.3333, 0.5, 0.4871], ["N", 0.5, 0.8333, 0.4871], ["N", 0.5, 0.3333, 0.4871], ["N", 0.6667, 0.6667, 0.4871], ["N", 0.8333, 1.0, 0.4871], ["N", 0.6667, 0.1667, 0.4871], ["N", 0.8333, 0.5, 0.4871], ["N", 0.0, 0.8333, 0.4871], ["N", 1.0, 0.3333, 0.4871], ["Ga", 0.1667, 0.6667, 0.4442], ["Ga", 0.3333, 1.0, 0.4442], ["Ga", 0.1667, 0.1667, 0.4442], ["Ga", 0.3333, 0.5, 0.4442], ["Ga", 0.5, 0.8333, 0.4442], ["Ga", 0.5, 0.3333, 0.4442], ["Ga", 0.6667, 0.6667, 0.4442], ["Ga", 0.8333, 1.0, 0.4442], ["Ga", 0.6667, 0.1667, 0.4442], ["Ga", 0.8333, 0.5, 0.4442], ["Ga", 0.0, 0.8333, 0.4442], ["Ga", 1.0, 0.3333, 0.4442], ["N", 0.0, 0.5, 0.4302], ["N", 0.1667, 0.8333, 0.4302], ["N", 0.0, 0.0, 0.4302], ["N", 0.1667, 0.3333, 0.4302], ["N", 0.3333, 0.6667, 0.4302], ["N", 0.3333, 0.1667, 0.4302], ["N", 0.5, 0.5, 0.4302], ["N", 0.6667, 0.8333, 0.4302], ["N", 0.5, 0.0, 0.4302], ["N", 0.6667, 0.3333, 0.4302], ["N", 0.8333, 0.6667, 0.4302], ["N", 0.8333, 0.1667, 0.4302], ["Ga", 0.0, 0.5, 0.3873], ["Ga", 0.1667, 0.8333, 0.3873], ["Ga", 0.0, 0.0, 0.3873], ["Ga", 0.1667, 0.3333, 0.3873], ["Ga", 0.3333, 0.6667, 0.3873], ["Ga", 0.3333, 0.1667, 0.3873], ["Ga", 0.5, 0.5, 0.3873], ["Ga", 0.6667, 0.8333, 0.3873], ["Ga", 0.5, 0.0, 0.3873], ["Ga", 0.6667, 0.3333, 0.3873], ["Ga", 0.8333, 0.6667, 0.3873], ["Ga", 0.8333, 0.1667, 0.3873], ["N", 0.1667, 0.6667, 0.3732], ["N", 0.3333, 1.0, 0.3732], ["N", 0.1667, 0.1667, 0.3732], ["N", 0.3333, 0.5, 0.3732], ["N", 0.5, 0.8333, 0.3732], ["N", 0.5, 0.3333, 0.3732], ["N", 0.6667, 0.6667, 0.3732], ["N", 0.8333, 1.0, 0.3732], ["N", 0.6667, 0.1667, 0.3732], ["N", 0.8333, 0.5, 0.3732], ["N", 0.0, 0.8333, 0.3732], ["N", 1.0, 0.3333, 0.3732], ["H", 0.3333, 1.0, 0.3509], ["H", 0.1667, 0.1667, 0.3509], ["H", 0.3333, 0.5, 0.3509], ["H", 0.5, 0.8333, 0.3509], ["H", 0.6667, 0.6667, 0.3509], ["H", 0.6667, 0.1667, 0.3509], ["H", 0.8333, 0.5, 0.3509], ["H", 0.0, 0.8333, 0.3509], ["H", 1.0, 0.3333, 0.3509], ["Ga", 0.0047, 0.504, 0.0005], ["Ga", 0.1669, 0.834, 0.9988], ["Ga", 0.0001, 0.0032, 0.0021], ["Ga", 0.1685, 0.3359, 0.0008], ["Ga", 0.3361, 0.6716, 0.9982], ["Ga", 0.327, 0.1637, 0.0008], ["Ga", 0.5023, 0.4986, 0.0019], ["Ga", 0.6626, 0.8314, 0.0006], ["Ga", 0.4969, 0.0033, 0.0033], ["Ga", 0.6694, 0.3318, 0.9995], ["Ga", 0.833, 0.6729, 0.0013], ["Ga", 0.8334, 0.1626, 0.9986], ["N", 0.1695, 0.6686, 0.014], ["N", 0.3275, 0.9999, 0.0149], ["N", 0.1673, 0.171, 0.0155], ["N", 0.3354, 0.5035, 0.0136], ["N", 0.4987, 0.8356, 0.0143], ["N", 0.5002, 0.329, 0.0137], ["N", 0.6653, 0.6665, 0.015], ["N", 0.8294, 0.9975, 0.0143], ["N", 0.6718, 0.1688, 0.0145], ["N", 0.8353, 0.5035, 0.0131], ["N", 0.0017, 0.8359, 0.0138], ["N", 0.9986, 0.3326, 0.0125], ["Ga", 0.1677, 0.6674, 0.0567], ["Ga", 0.3317, 0.9996, 0.0574], ["Ga", 0.1672, 0.1675, 0.0577], ["Ga", 0.3335, 0.501, 0.0568], ["Ga", 0.4995, 0.8328, 0.0571], ["Ga", 0.5001, 0.3322, 0.0569], ["Ga", 0.6667, 0.667, 0.0576], ["Ga", 0.8325, 0.9999, 0.0571], ["Ga", 0.6683, 0.1675, 0.0571], ["Ga", 0.8336, 0.5003, 0.0567], ["Ga", 0.001, 0.8337, 0.0569], ["Ga", 0.9995, 0.3328, 0.0565], ["N", 0.0, 0.5, 0.071], ["N", 0.1667, 0.8333, 0.071], ["N", 0.0, 0.0, 0.071], ["N", 0.1667, 0.3333, 0.071], ["N", 0.3333, 0.6667, 0.071], ["N", 0.3333, 0.1667, 0.071], ["N", 0.5, 0.5, 0.071], ["N", 0.6667, 0.8333, 0.071], ["N", 0.5, 0.0, 0.071], ["N", 0.6667, 0.3333, 0.071], ["N", 0.8333, 0.6667, 0.071], ["N", 0.8333, 0.1667, 0.071], ["Ga", 0.0, 0.5, 0.1139], ["Ga", 0.1667, 0.8333, 0.1139], ["Ga", 0.0, 0.0, 0.1139], ["Ga", 0.1667, 0.3333, 0.1139], ["Ga", 0.3333, 0.6667, 0.1139], ["Ga", 0.3333, 0.1667, 0.1139], ["Ga", 0.5, 0.5, 0.1139], ["Ga", 0.6667, 0.8333, 0.1139], ["Ga", 0.5, 0.0, 0.1139], ["Ga", 0.6667, 0.3333, 0.1139], ["Ga", 0.8333, 0.6667, 0.1139], ["Ga", 0.8333, 0.1667, 0.1139], ["N", 0.1667, 0.6667, 0.1279], ["N", 0.3333, 1.0, 0.1279], ["N", 0.1667, 0.1667, 0.1279], ["N", 0.3333, 0.5, 0.1279], ["N", 0.5, 0.8333, 0.1279], ["N", 0.5, 0.3333, 0.1279], ["N", 0.6667, 0.6667, 0.1279], ["N", 0.8333, 1.0, 0.1279], ["N", 0.6667, 0.1667, 0.1279], ["N", 0.8333, 0.5, 0.1279], ["N", 0.0, 0.8333, 0.1279], ["N", 1.0, 0.3333, 0.1279], ["Ga", 0.1667, 0.6667, 0.1708], ["Ga", 0.3333, 1.0, 0.1708], ["Ga", 0.1667, 0.1667, 0.1708], ["Ga", 0.3333, 0.5, 0.1708], ["Ga", 0.5, 0.8333, 0.1708], ["Ga", 0.5, 0.3333, 0.1708], ["Ga", 0.6667, 0.6667, 0.1708], ["Ga", 0.8333, 1.0, 0.1708], ["Ga", 0.6667, 0.1667, 0.1708], ["Ga", 0.8333, 0.5, 0.1708], ["Ga", 0.0, 0.8333, 0.1708], ["Ga", 1.0, 0.3333, 0.1708], ["N", 0.0, 0.5, 0.1848], ["N", 0.1667, 0.8333, 0.1848], ["N", 0.0, 0.0, 0.1848], ["N", 0.1667, 0.3333, 0.1848], ["N", 0.3333, 0.6667, 0.1848], ["N", 0.3333, 0.1667, 0.1848], ["N", 0.5, 0.5, 0.1848], ["N", 0.6667, 0.8333, 0.1848], ["N", 0.5, 0.0, 0.1848], ["N", 0.6667, 0.3333, 0.1848], ["N", 0.8333, 0.6667, 0.1848], ["N", 0.8333, 0.1667, 0.1848], ["Ga", 0.0, 0.5, 0.2277], ["Ga", 0.1667, 0.8333, 0.2277], ["Ga", 0.0, 0.0, 0.2277], ["Ga", 0.1667, 0.3333, 0.2277], ["Ga", 0.3333, 0.6667, 0.2277], ["Ga", 0.3333, 0.1667, 0.2277], ["Ga", 0.5, 0.5, 0.2277], ["Ga", 0.6667, 0.8333, 0.2277], ["Ga", 0.5, 0.0, 0.2277], ["Ga", 0.6667, 0.3333, 0.2277], ["Ga", 0.8333, 0.6667, 0.2277], ["Ga", 0.8333, 0.1667, 0.2277], ["N", 0.1667, 0.6667, 0.2417], ["N", 0.3333, 1.0, 0.2417], ["N", 0.1667, 0.1667, 0.2417], ["N", 0.3333, 0.5, 0.2417], ["N", 0.5, 0.8333, 0.2417], ["N", 0.5, 0.3333, 0.2417], ["N", 0.6667, 0.6667, 0.2417], ["N", 0.8333, 1.0, 0.2417], ["N", 0.6667, 0.1667, 0.2417], ["N", 0.8333, 0.5, 0.2417], ["N", 0.0, 0.8333, 0.2417], ["N", 1.0, 0.3333, 0.2417], ["H", 0.3333, 1.0, 0.2641], ["H", 0.1667, 0.1667, 0.2641], ["H", 0.3333, 0.5, 0.2641], ["H", 0.5, 0.8333, 0.2641], ["H", 0.6667, 0.6667, 0.2641], ["H", 0.6667, 0.1667, 0.2641], ["H", 0.8333, 0.5, 0.2641], ["H", 0.0, 0.8333, 0.2641], ["H", 1.0, 0.3333, 0.2641], ["N", 0.6416, 0.9742, 0.8062], ["Hf", 0.4993, 0.6513, 0.773], ["O", 0.2738, 0.7625, 0.8973], ["O", 0.7546, 0.2514, 0.7159], ["O", 0.524, 0.779, 0.8506], ["N", 0.0234, 0.3925, 0.741], ["N", 0.9003, 0.0561, 0.7804], ["Be", 0.9529, 0.4642, 0.8724], ["N", 0.9648, 0.4923, 0.6555], ["Be", 0.2003, 0.9551, 0.7899], ["O", 0.941, 0.5269, 0.9025], ["O", 0.3022, 0.1743, 0.9591], ["O", 0.5573, 0.422, 0.7132], ["O", 0.5803, 0.1285, 0.7634], ["N", 0.8453, 0.3194, 0.8556], ["Hf", 0.4567, 0.8696, 0.8782], ["O", 0.1653, 0.0193, 0.7069], ["O", 0.1039, 0.2505, 0.8163], ["N", 0.3952, 0.3673, 0.9084], ["O", 0.3461, 0.9613, 0.7884], ["Hf", 0.5319, 0.4062, 0.8193], ["N", 0.1613, 0.119, 0.8627], ["O", 0.2125, 0.0139, 0.8209], ["Be", 0.1799, 0.1168, 0.6778], ["O", 0.6808, 0.8172, 0.6553], ["O", 0.3579, 0.3428, 0.7934], ["Be", 0.3193, 0.2798, 0.7621], ["N", 0.0645, 0.1722, 0.9155], ["Hf", 0.7042, 0.7867, 0.8392], ["O", 0.5018, 0.4796, 0.9606], ["O", 0.6577, 0.9813, 0.6972], ["O", 0.061, 0.4772, 0.7998], ["N", 0.3162, 0.7097, 0.7113], ["Hf", 0.8634, 0.6397, 0.875], ["O", 0.3927, 0.907, 0.8397], ["Be", 0.9131, 0.0643, 0.9411], ["O", 0.4865, 0.171, 0.7021], ["Hf", 0.166, 0.6186, 0.6788], ["Be", 0.4161, 0.0488, 0.7599], ["N", 0.7079, 0.4646, 0.8461], ["Be", 0.1011, 0.3186, 0.929], ["Hf", 0.4758, 0.3281, 0.6764], ["O", 0.1752, 0.7061, 0.7686], ["Hf", 0.2381, 0.3129, 0.8815], ["Be", 0.5436, 0.5469, 0.7252], ["Be", 0.6326, 0.6659, 0.6697], ["O", 0.6275, 0.0741, 0.8672], ["Hf", 0.0102, 0.8254, 0.6862], ["Be", 0.8977, 0.2607, 0.7225], ["O", 0.6343, 0.4013, 0.7828], ["Hf", 0.186, 0.6875, 0.9354], ["N", 0.679, 0.3319, 0.9571], ["Be", 0.744, 0.5485, 0.7654], ["N", 0.3383, 0.6696, 0.6544], ["Hf", 0.9998, 0.5678, 0.7465], ["N", 0.3461, 0.6782, 0.956], ["Be", 0.2891, 0.1236, 0.8456], ["O", 0.269, 0.2801, 0.6887], ["Hf", 0.8447, 0.0156, 0.6807], ["O", 0.1762, 0.8425, 0.6571], ["Be", 0.2436, 0.7915, 0.7258], ["Hf", 0.6142, 0.2968, 0.7389], ["O", 0.5533, 0.929, 0.9192], ["N", 0.4599, 0.1943, 0.8385], ["O", 0.1889, 0.4487, 0.9085], ["O", 0.7959, 0.4824, 0.7398], ["O", 0.821, 0.674, 0.9598], ["Be", 0.3293, 0.9827, 0.66], ["O", 0.6534, 0.836, 0.7554], ["Hf", 0.8684, 0.4524, 0.8185], ["Be", 0.3228, 0.8132, 0.7799], ["O", 0.6386, 0.8025, 0.9607], ["O", 0.5921, 0.6223, 0.81], ["O", 0.9934, 0.822, 0.893], ["Hf", 0.7805, 0.1172, 0.8382], ["Hf", 0.0136, 0.2793, 0.7794], ["O", 0.3321, 0.9466, 0.7338], ["Be", 0.7298, 0.9505, 0.7789], ["O", 0.8294, 0.9322, 0.9197], ["N", 0.0513, 0.9159, 0.7771], ["Hf", 0.9844, 0.9973, 0.8874], ["N", 0.6642, 0.3416, 0.6577], ["Be", 0.9447, 0.769, 0.7942], ["O", 0.1724, 0.8236, 0.9587], ["Be", 0.3816, 0.0218, 0.8227], ["Hf", 0.6275, 0.264, 0.8667], ["Hf", 0.6461, 0.1513, 0.6785], ["O", 0.8954, 0.6144, 0.7856], ["O", 0.5189, 0.6803, 0.915], ["O", 0.1825, 0.3391, 0.9593], ["Hf", 0.8362, 0.5139, 0.9417], ["O", 0.8934, 0.8015, 0.8237], ["Hf", 0.4807, 0.7969, 0.6846], ["Be", 0.5128, 0.7929, 0.9405], ["O", 0.3531, 0.4079, 0.8451], ["Be", 0.2637, 0.3418, 0.818], ["O", 0.3825, 0.1831, 0.7505], ["O", 0.5575, 0.2089, 0.9083], ["O", 0.936, 0.1412, 0.7151], ["Be", 0.967, 0.3513, 0.666], ["N", 0.3741, 0.7137, 0.795], ["O", 0.6739, 0.6292, 0.7503], ["O", 0.8719, 0.8654, 0.7141], ["Be", 0.713, 0.7665, 0.7303], ["O", 0.3207, 0.1264, 0.655], ["N", 0.3887, 0.4999, 0.7422], ["Hf", 0.6412, 0.12, 0.9379], ["O", 0.0139, 0.0478, 0.9635], ["N", 0.8446, 0.1835, 0.6582], ["O", 0.9917, 0.5896, 0.8496], ["Be", 0.4766, 0.8415, 0.8202], ["Be", 0.3219, 0.073, 0.7216], ["O", 0.1069, 0.4097, 0.6837], ["O", 0.8214, 0.1377, 0.956], ["O", 0.8424, 0.6571, 0.6592], ["Be", 0.82, 0.4937, 0.6612], ["Hf", 0.0106, 0.0252, 0.7458], ["O", 0.7258, 0.5509, 0.9108], ["Hf", 0.366, 0.5126, 0.9352], ["O", 0.8109, 0.2483, 0.7981], ["N", 0.8685, 0.0016, 0.8501], ["N", 0.1542, 0.2307, 0.7534], ["Hf", 0.2056, 0.3774, 0.7201], ["O", 0.5957, 0.685, 0.7024], ["O", 0.0133, 0.5239, 0.9588], ["N", 0.068, 0.7041, 0.7116], ["O", 0.7322, 0.7278, 0.8768], ["Be", 0.2014, 0.6116, 0.7921], ["Be", 0.1516, 0.1651, 0.949], ["Hf", 0.0268, 0.0285, 0.8176], ["O", 0.4933, 0.0406, 0.9644], ["N", 0.0166, 0.0049, 0.6607], ["Hf", 0.7157, 0.7302, 0.9269], ["Be", 0.6651, 0.1144, 0.7873], ["O", 0.5326, 0.5176, 0.655], ["Hf", 0.4798, 0.3014, 0.9381], ["N", 0.4747, 0.9808, 0.6578]]}, "structure_after_r2scan": {"lattice_angstrom": [[9.567, 5.524, 0.0], [-9.567, 5.524, 0.0], [0.0, 0.0, 45.623]], "sites_fractional": [["Ga", 0.9949, 0.5016, 0.615], ["Ga", 0.1639, 0.8292, 0.6146], ["Ga", 0.0013, 0.0003, 0.6195], ["Ga", 0.1676, 0.3349, 0.6082], ["Ga", 0.3351, 0.6686, 0.6148], ["Ga", 0.3303, 0.1599, 0.6136], ["Ga", 0.504, 0.5028, 0.6147], ["Ga", 0.6686, 0.8323, 0.6145], ["Ga", 0.4988, 0.9936, 0.6164], ["Ga", 0.6648, 0.3312, 0.6164], ["Ga", 0.8343, 0.6673, 0.6164], ["Ga", 0.8333, 0.1676, 0.6166], ["N", 0.1649, 0.6653, 0.6004], ["N", 0.3314, 0.9952, 0.6004], ["N", 0.1653, 0.1653, 0.6014], ["N", 0.3365, 0.5002, 0.6005], ["N", 0.5038, 0.833, 0.6002], ["N", 0.4959, 0.3306, 0.6016], ["N", 0.6698, 0.6668, 0.6007], ["N", 0.8366, 0.0015, 0.6022], ["N", 0.6654, 0.1648, 0.6015], ["N", 0.8281, 0.5001, 0.6003], ["N", 0.9992, 0.8343, 0.6021], ["N", 0.0001, 0.3345, 0.6007], ["Ga", 0.1662, 0.6667, 0.5581], ["Ga", 0.3336, 0.9986, 0.558], ["Ga", 0.1658, 0.1643, 0.5578], ["Ga", 0.3354, 0.5018, 0.5574], ["Ga", 0.5011, 0.8343, 0.5581], ["Ga", 0.5002, 0.3331, 0.5585], ["Ga", 0.6681, 0.6672, 0.5581], ["Ga", 0.8342, 0.0005, 0.5592], ["Ga", 0.6661, 0.1662, 0.5589], ["Ga", 0.8321, 0.5003, 0.5582], ["Ga", 0.9994, 0.8333, 0.559], ["Ga", 0.9979, 0.3334, 0.5576], ["N", 0.0, 0.5, 0.544], ["N", 0.1667, 0.8333, 0.544], ["N", 0.0, 0.0, 0.544], ["N", 0.1667, 0.3333, 0.544], ["N", 0.3333, 0.6667, 0.544], ["N", 0.3333, 0.1667, 0.544], ["N", 0.5, 0.5, 0.544], ["N", 0.6667, 0.8333, 0.544], ["N", 0.5, 0.0, 0.544], ["N", 0.6667, 0.3333, 0.544], ["N", 0.8333, 0.6667, 0.544], ["N", 0.8333, 0.1667, 0.544], ["Ga", 0.0, 0.5, 0.5011], ["Ga", 0.1667, 0.8333, 0.5011], ["Ga", 0.0, 0.0, 0.5011], ["Ga", 0.1667, 0.3333, 0.5011], ["Ga", 0.3333, 0.6667, 0.5011], ["Ga", 0.3333, 0.1667, 0.5011], ["Ga", 0.5, 0.5, 0.5011], ["Ga", 0.6667, 0.8333, 0.5011], ["Ga", 0.5, 0.0, 0.5011], ["Ga", 0.6667, 0.3333, 0.5011], ["Ga", 0.8333, 0.6667, 0.5011], ["Ga", 0.8333, 0.1667, 0.5011], ["N", 0.1667, 0.6667, 0.4871], ["N", 0.3333, 1.0, 0.4871], ["N", 0.1667, 0.1667, 0.4871], ["N", 0.3333, 0.5, 0.4871], ["N", 0.5, 0.8333, 0.4871], ["N", 0.5, 0.3333, 0.4871], ["N", 0.6667, 0.6667, 0.4871], ["N", 0.8333, 1.0, 0.4871], ["N", 0.6667, 0.1667, 0.4871], ["N", 0.8333, 0.5, 0.4871], ["N", 0.0, 0.8333, 0.4871], ["N", 1.0, 0.3333, 0.4871], ["Ga", 0.1667, 0.6667, 0.4442], ["Ga", 0.3333, 1.0, 0.4442], ["Ga", 0.1667, 0.1667, 0.4442], ["Ga", 0.3333, 0.5, 0.4442], ["Ga", 0.5, 0.8333, 0.4442], ["Ga", 0.5, 0.3333, 0.4442], ["Ga", 0.6667, 0.6667, 0.4442], ["Ga", 0.8333, 1.0, 0.4442], ["Ga", 0.6667, 0.1667, 0.4442], ["Ga", 0.8333, 0.5, 0.4442], ["Ga", 0.0, 0.8333, 0.4442], ["Ga", 1.0, 0.3333, 0.4442], ["N", 0.0, 0.5, 0.4302], ["N", 0.1667, 0.8333, 0.4302], ["N", 0.0, 0.0, 0.4302], ["N", 0.1667, 0.3333, 0.4302], ["N", 0.3333, 0.6667, 0.4302], ["N", 0.3333, 0.1667, 0.4302], ["N", 0.5, 0.5, 0.4302], ["N", 0.6667, 0.8333, 0.4302], ["N", 0.5, 0.0, 0.4302], ["N", 0.6667, 0.3333, 0.4302], ["N", 0.8333, 0.6667, 0.4302], ["N", 0.8333, 0.1667, 0.4302], ["Ga", 0.0, 0.5, 0.3873], ["Ga", 0.1667, 0.8333, 0.3873], ["Ga", 0.0, 0.0, 0.3873], ["Ga", 0.1667, 0.3333, 0.3873], ["Ga", 0.3333, 0.6667, 0.3873], ["Ga", 0.3333, 0.1667, 0.3873], ["Ga", 0.5, 0.5, 0.3873], ["Ga", 0.6667, 0.8333, 0.3873], ["Ga", 0.5, 0.0, 0.3873], ["Ga", 0.6667, 0.3333, 0.3873], ["Ga", 0.8333, 0.6667, 0.3873], ["Ga", 0.8333, 0.1667, 0.3873], ["N", 0.1667, 0.6667, 0.3732], ["N", 0.3333, 1.0, 0.3732], ["N", 0.1667, 0.1667, 0.3732], ["N", 0.3333, 0.5, 0.3732], ["N", 0.5, 0.8333, 0.3732], ["N", 0.5, 0.3333, 0.3732], ["N", 0.6667, 0.6667, 0.3732], ["N", 0.8333, 1.0, 0.3732], ["N", 0.6667, 0.1667, 0.3732], ["N", 0.8333, 0.5, 0.3732], ["N", 0.0, 0.8333, 0.3732], ["N", 1.0, 0.3333, 0.3732], ["H", 0.3333, 1.0, 0.3509], ["H", 0.1667, 0.1667, 0.3509], ["H", 0.3333, 0.5, 0.3509], ["H", 0.5, 0.8333, 0.3509], ["H", 0.6667, 0.6667, 0.3509], ["H", 0.6667, 0.1667, 0.3509], ["H", 0.8333, 0.5, 0.3509], ["H", 0.0, 0.8333, 0.3509], ["H", 1.0, 0.3333, 0.3509], ["Ga", 0.0045, 0.5031, 0.0002], ["Ga", 0.1665, 0.8327, 0.9982], ["Ga", 0.0004, 0.0037, 0.0017], ["Ga", 0.1689, 0.3359, 0.0006], ["Ga", 0.3363, 0.6717, 0.9977], ["Ga", 0.3271, 0.1634, 0.0003], ["Ga", 0.5025, 0.4983, 0.0015], ["Ga", 0.6627, 0.8309, 0.0003], ["Ga", 0.4975, 0.0037, 0.0029], ["Ga", 0.67, 0.3322, 0.9991], ["Ga", 0.8334, 0.6729, 0.001], ["Ga", 0.8329, 0.1622, 0.9983], ["N", 0.1695, 0.668, 0.0139], ["N", 0.3272, 0.9991, 0.0146], ["N", 0.168, 0.171, 0.0155], ["N", 0.3362, 0.5036, 0.0135], ["N", 0.4991, 0.836, 0.0142], ["N", 0.5002, 0.3288, 0.0136], ["N", 0.6656, 0.6662, 0.0149], ["N", 0.8296, 0.9973, 0.0142], ["N", 0.6722, 0.169, 0.0145], ["N", 0.8359, 0.5039, 0.0133], ["N", 0.0022, 0.8364, 0.0136], ["N", 0.9987, 0.3319, 0.0126], ["Ga", 0.1677, 0.6674, 0.0564], ["Ga", 0.3315, 0.9996, 0.0571], ["Ga", 0.1673, 0.1676, 0.0575], ["Ga", 0.3336, 0.5011, 0.0565], ["Ga", 0.4995, 0.833, 0.0568], ["Ga", 0.5, 0.3321, 0.0567], ["Ga", 0.6667, 0.6669, 0.0573], ["Ga", 0.8323, 0.9998, 0.0568], ["Ga", 0.6684, 0.1676, 0.0569], ["Ga", 0.8337, 0.5004, 0.0565], ["Ga", 0.0011, 0.8338, 0.0566], ["Ga", 0.9993, 0.3327, 0.0563], ["N", 0.0, 0.5, 0.071], ["N", 0.1667, 0.8333, 0.071], ["N", 0.0, 0.0, 0.071], ["N", 0.1667, 0.3333, 0.071], ["N", 0.3333, 0.6667, 0.071], ["N", 0.3333, 0.1667, 0.071], ["N", 0.5, 0.5, 0.071], ["N", 0.6667, 0.8333, 0.071], ["N", 0.5, 0.0, 0.071], ["N", 0.6667, 0.3333, 0.071], ["N", 0.8333, 0.6667, 0.071], ["N", 0.8333, 0.1667, 0.071], ["Ga", 0.0, 0.5, 0.1139], ["Ga", 0.1667, 0.8333, 0.1139], ["Ga", 0.0, 0.0, 0.1139], ["Ga", 0.1667, 0.3333, 0.1139], ["Ga", 0.3333, 0.6667, 0.1139], ["Ga", 0.3333, 0.1667, 0.1139], ["Ga", 0.5, 0.5, 0.1139], ["Ga", 0.6667, 0.8333, 0.1139], ["Ga", 0.5, 0.0, 0.1139], ["Ga", 0.6667, 0.3333, 0.1139], ["Ga", 0.8333, 0.6667, 0.1139], ["Ga", 0.8333, 0.1667, 0.1139], ["N", 0.1667, 0.6667, 0.1279], ["N", 0.3333, 1.0, 0.1279], ["N", 0.1667, 0.1667, 0.1279], ["N", 0.3333, 0.5, 0.1279], ["N", 0.5, 0.8333, 0.1279], ["N", 0.5, 0.3333, 0.1279], ["N", 0.6667, 0.6667, 0.1279], ["N", 0.8333, 1.0, 0.1279], ["N", 0.6667, 0.1667, 0.1279], ["N", 0.8333, 0.5, 0.1279], ["N", 0.0, 0.8333, 0.1279], ["N", 1.0, 0.3333, 0.1279], ["Ga", 0.1667, 0.6667, 0.1708], ["Ga", 0.3333, 1.0, 0.1708], ["Ga", 0.1667, 0.1667, 0.1708], ["Ga", 0.3333, 0.5, 0.1708], ["Ga", 0.5, 0.8333, 0.1708], ["Ga", 0.5, 0.3333, 0.1708], ["Ga", 0.6667, 0.6667, 0.1708], ["Ga", 0.8333, 1.0, 0.1708], ["Ga", 0.6667, 0.1667, 0.1708], ["Ga", 0.8333, 0.5, 0.1708], ["Ga", 0.0, 0.8333, 0.1708], ["Ga", 1.0, 0.3333, 0.1708], ["N", 0.0, 0.5, 0.1848], ["N", 0.1667, 0.8333, 0.1848], ["N", 0.0, 0.0, 0.1848], ["N", 0.1667, 0.3333, 0.1848], ["N", 0.3333, 0.6667, 0.1848], ["N", 0.3333, 0.1667, 0.1848], ["N", 0.5, 0.5, 0.1848], ["N", 0.6667, 0.8333, 0.1848], ["N", 0.5, 0.0, 0.1848], ["N", 0.6667, 0.3333, 0.1848], ["N", 0.8333, 0.6667, 0.1848], ["N", 0.8333, 0.1667, 0.1848], ["Ga", 0.0, 0.5, 0.2277], ["Ga", 0.1667, 0.8333, 0.2277], ["Ga", 0.0, 0.0, 0.2277], ["Ga", 0.1667, 0.3333, 0.2277], ["Ga", 0.3333, 0.6667, 0.2277], ["Ga", 0.3333, 0.1667, 0.2277], ["Ga", 0.5, 0.5, 0.2277], ["Ga", 0.6667, 0.8333, 0.2277], ["Ga", 0.5, 0.0, 0.2277], ["Ga", 0.6667, 0.3333, 0.2277], ["Ga", 0.8333, 0.6667, 0.2277], ["Ga", 0.8333, 0.1667, 0.2277], ["N", 0.1667, 0.6667, 0.2417], ["N", 0.3333, 1.0, 0.2417], ["N", 0.1667, 0.1667, 0.2417], ["N", 0.3333, 0.5, 0.2417], ["N", 0.5, 0.8333, 0.2417], ["N", 0.5, 0.3333, 0.2417], ["N", 0.6667, 0.6667, 0.2417], ["N", 0.8333, 1.0, 0.2417], ["N", 0.6667, 0.1667, 0.2417], ["N", 0.8333, 0.5, 0.2417], ["N", 0.0, 0.8333, 0.2417], ["N", 1.0, 0.3333, 0.2417], ["H", 0.3333, 1.0, 0.2641], ["H", 0.1667, 0.1667, 0.2641], ["H", 0.3333, 0.5, 0.2641], ["H", 0.5, 0.8333, 0.2641], ["H", 0.6667, 0.6667, 0.2641], ["H", 0.6667, 0.1667, 0.2641], ["H", 0.8333, 0.5, 0.2641], ["H", 0.0, 0.8333, 0.2641], ["H", 1.0, 0.3333, 0.2641], ["N", 0.6445, 0.9728, 0.8069], ["Hf", 0.5031, 0.66, 0.7727], ["O", 0.2765, 0.7633, 0.8973], ["O", 0.7548, 0.2507, 0.7162], ["O", 0.5229, 0.7769, 0.8509], ["N", 0.023, 0.3926, 0.7411], ["N", 0.9037, 0.0584, 0.7811], ["Be", 0.9562, 0.4688, 0.872], ["N", 0.9652, 0.4926, 0.6555], ["Be", 0.2006, 0.9552, 0.7911], ["O", 0.9444, 0.5296, 0.9025], ["O", 0.3017, 0.1748, 0.959], ["O", 0.555, 0.4216, 0.7139], ["O", 0.581, 0.13, 0.7643], ["N", 0.8513, 0.3228, 0.8555], ["Hf", 0.4587, 0.8704, 0.8779], ["O", 0.1688, 0.018, 0.7064], ["O", 0.1031, 0.2525, 0.817], ["N", 0.3906, 0.3665, 0.9084], ["O", 0.3459, 0.9626, 0.789], ["Hf", 0.5325, 0.409, 0.8189], ["N", 0.1626, 0.1213, 0.8634], ["O", 0.2112, 0.0089, 0.8225], ["Be", 0.181, 0.1172, 0.678], ["O", 0.6799, 0.8161, 0.6553], ["O", 0.3508, 0.3204, 0.7949], ["Be", 0.3114, 0.2623, 0.7635], ["N", 0.0626, 0.1759, 0.9157], ["Hf", 0.7032, 0.7885, 0.8386], ["O", 0.5014, 0.4789, 0.9604], ["O", 0.6575, 0.9821, 0.6967], ["O", 0.0626, 0.4821, 0.799], ["N", 0.3171, 0.7066, 0.7115], ["Hf", 0.8618, 0.6402, 0.8743], ["O", 0.3959, 0.9093, 0.84], ["Be", 0.9145, 0.0681, 0.9407], ["O", 0.4871, 0.1717, 0.7022], ["Hf", 0.165, 0.6166, 0.6788], ["Be", 0.4164, 0.0498, 0.7603], ["N", 0.7078, 0.4634, 0.846], ["Be", 0.1025, 0.3229, 0.9293], ["Hf", 0.4746, 0.3287, 0.6771], ["O", 0.18, 0.7092, 0.7667], ["Hf", 0.2351, 0.3165, 0.8809], ["Be", 0.5449, 0.5485, 0.726], ["Be", 0.6304, 0.6661, 0.67], ["O", 0.6326, 0.0758, 0.868], ["Hf", 0.0113, 0.8246, 0.6865], ["Be", 0.8977, 0.2602, 0.7226], ["O", 0.6352, 0.4041, 0.7826], ["Hf", 0.1829, 0.6821, 0.9342], ["N", 0.68, 0.3345, 0.9571], ["Be", 0.7446, 0.5492, 0.7651], ["N", 0.3386, 0.6694, 0.6546], ["Hf", 0.9984, 0.5678, 0.7465], ["N", 0.3457, 0.6784, 0.9558], ["Be", 0.2897, 0.1226, 0.8462], ["O", 0.2695, 0.2805, 0.6894], ["Hf", 0.8453, 0.0166, 0.681], ["O", 0.1761, 0.843, 0.6568], ["Be", 0.2439, 0.7873, 0.7272], ["Hf", 0.6152, 0.2968, 0.739], ["O", 0.5536, 0.9294, 0.9195], ["N", 0.4608, 0.1928, 0.8391], ["O", 0.1893, 0.4532, 0.9092], ["O", 0.795, 0.4823, 0.7396], ["O", 0.8224, 0.6741, 0.9599], ["Be", 0.3276, 0.9839, 0.6598], ["O", 0.6605, 0.843, 0.7549], ["Hf", 0.8709, 0.454, 0.8183], ["Be", 0.3247, 0.8172, 0.7793], ["O", 0.6378, 0.7999, 0.9607], ["O", 0.5891, 0.6217, 0.8098], ["O", 0.9882, 0.8206, 0.8941], ["Hf", 0.786, 0.1209, 0.8386], ["Hf", 0.0149, 0.2811, 0.7796], ["O", 0.3361, 0.9449, 0.734], ["Be", 0.7337, 0.9538, 0.7791], ["O", 0.8296, 0.9348, 0.92], ["N", 0.054, 0.9195, 0.7775], ["Hf", 0.9853, 0.9986, 0.8877], ["N", 0.6648, 0.343, 0.658], ["Be", 0.9447, 0.7709, 0.7939], ["O", 0.1667, 0.8158, 0.9583], ["Be", 0.3796, 0.0211, 0.8232], ["Hf", 0.6277, 0.264, 0.8666], ["Hf", 0.6456, 0.1512, 0.6787], ["O", 0.8967, 0.6171, 0.7852], ["O", 0.5206, 0.6828, 0.9149], ["O", 0.1843, 0.3406, 0.9594], ["Hf", 0.837, 0.515, 0.9412], ["O", 0.8913, 0.8021, 0.8233], ["Hf", 0.4811, 0.7966, 0.6849], ["Be", 0.5134, 0.7929, 0.94], ["O", 0.3542, 0.4099, 0.8451], ["Be", 0.2631, 0.3367, 0.8184], ["O", 0.3798, 0.1769, 0.7505], ["O", 0.5572, 0.2099, 0.9083], ["O", 0.9326, 0.1389, 0.7159], ["Be", 0.9681, 0.3516, 0.6658], ["N", 0.3755, 0.7186, 0.795], ["O", 0.6765, 0.6321, 0.7503], ["O", 0.8734, 0.8654, 0.7142], ["Be", 0.7163, 0.7686, 0.7302], ["O", 0.3207, 0.1282, 0.655], ["N", 0.392, 0.5071, 0.7431], ["Hf", 0.6412, 0.1201, 0.937], ["O", 0.0147, 0.0519, 0.9635], ["N", 0.8452, 0.1841, 0.6583], ["O", 0.9915, 0.5931, 0.8493], ["Be", 0.4777, 0.8428, 0.8203], ["Be", 0.3224, 0.069, 0.7215], ["O", 0.1072, 0.4083, 0.6835], ["O", 0.8197, 0.1385, 0.9562], ["O", 0.8447, 0.6583, 0.659], ["Be", 0.8208, 0.4951, 0.6611], ["Hf", 0.01, 0.0271, 0.7459], ["O", 0.7247, 0.5502, 0.9107], ["Hf", 0.3683, 0.5148, 0.9347], ["O", 0.8111, 0.2484, 0.7986], ["N", 0.8707, 0.0022, 0.8505], ["N", 0.1548, 0.2329, 0.7533], ["Hf", 0.2104, 0.3842, 0.7206], ["O", 0.5972, 0.686, 0.7026], ["O", 0.0109, 0.5184, 0.9589], ["N", 0.0684, 0.7034, 0.7115], ["O", 0.7313, 0.7292, 0.8765], ["Be", 0.2041, 0.6153, 0.791], ["Be", 0.1518, 0.1696, 0.949], ["Hf", 0.0281, 0.0295, 0.8179], ["O", 0.4958, 0.0437, 0.9643], ["N", 0.0174, 0.0074, 0.6609], ["Hf", 0.7179, 0.7322, 0.9261], ["Be", 0.6655, 0.1137, 0.788], ["O", 0.5316, 0.5176, 0.6553], ["Hf", 0.4789, 0.3015, 0.9375], ["N", 0.4734, 0.9826, 0.6577]]}, "definitions": "The barrier for holes is the channel's valence edge less the insulator's, and that for electrons is the insulator's conduction edge less the channel's. By our own rule, the glass's valence edge passes over one filled level for every 20 anions, which in oxides usually puts it 0.2 to 0.7 eV under the highest, and with nitrogen can put it further. Its conduction edge passes over up to as many empty levels that are spread over fewer than ten atoms.", "run_times": ["r²SCAN and HSE06 on the channel's crystal (4 atoms): 11 s on 16 vCPUs (Intel Xeon).", "melt, quench and vibrations of the glass with PET-MAD, 6 runs (120 atoms): 2,384 to 2,789 s each on 4 vCPUs (AMD EPYC).", "r²SCAN relaxation of the glass in the DFT code, 6 runs (120 atoms): 161 to 2,088 s each on 16 vCPUs (AMD EPYC, Intel Xeon).", "levels of the glass in the DFT code, once with HSE06 and twice with dielectric-dependent PBE0, 6 runs (120 atoms): 482 to 999 s each on 16 vCPUs (AMD EPYC, Intel Xeon).", "melt and quench of the insulator on the channel with PET-MAD, 10 runs (305 atoms): 638 to 2,749 s each on 16 vCPUs (AMD EPYC, Intel Xeon).", "r²SCAN relaxation of the stack in the DFT code, 10 runs (395 atoms): 361 to 945 s each on 16 vCPUs (AMD EPYC, Intel Xeon)."]}